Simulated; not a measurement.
{"material": "amorphous Ta₈₄W₁₆ oxide", "family": "optical oxide films and glasses", "design": {"base": "Ta", "second": "W", "second_percent": 16, "third": null, "third_percent": 0, "fourth": null, "fourth_percent": 0}, "nominal_atomic_percent": {"O": 72.07, "Ta": 23.46, "W": 4.47}, "method": "The learned potential PET-MAD-S 1.6 cooled 6 melts of about 102 atoms (starting temperature 4000 to 4400 K) at 88 to 98 K/ps, with its pressure corrected to DFT's, to 45% of their starting temperature, and then to 300 K in a few ps. r²SCAN+rVV10 then relaxed each glass's atoms and volume at 0 K. Springs kept the hot anions from pairing. So fast a quench leaves more disorder than a real glass has, and the composition may really crystallise or unmix. VASP then calculated the cells in r²SCAN+rVV10 at one k-point, without spin. A learned potential proposes how the ions follow a strain or a field, and directions in which it slides are pinned. That can leave one cell's modulus a fifth too high. The moduli are Voigt's averages, an upper bound. Neighbours are counted within 1.32 times the cation's usual distance to its three nearest anions, and their means are over the cations. The mean bond length averages each kind of bond's median. The formation energy is from the elements' crystals and molecules, with no correction. The electrons' responses are plain r²SCAN's. The spectrum is of independent electrons on a finer mesh, with the empty bands raised by HSE06's shift. Tauc's line is fitted where α is 30,000 to 200,000 per cm, and no gap is given where it ends well below the cells' lowest transitions. The index is at 633 nm, from ε∞ in a finite field, with that spectrum's dispersion.", "check_against_measurements": {"summary": "Against measurements on dense films and bulk glasses of oxides and oxynitrides, this method's mean error, and its root-mean-square error in a change, were: density 1% low and 5% (45 cases); Young's modulus 18% low and 21% (29 cases); index 1% high and 3% (34 cases); dielectric constant κ 3% low and 37% (76 cases); Tauc gap 13% low and 23% (31 cases, and 1 with no value). Over amorphous materials of all sorts, they were 1% high and 2% for 50 bond lengths, and 1% high and 13% for 53 coordination numbers. No formation energy or thermal conductivity was compared.", "properties": {"density": {"bar": "met", "least_change_taken_as_resolved": "12%"}, "Young's modulus": {"bar": "missed, with an error in a change of 21% (23% among films), against a bar of 11% and 64% for predicting no change", "least_change_taken_as_resolved": "26%"}, "refractive index": {"bar": "missed, with an error in a change of 4.1% among films, against a bar of 3.5% and 19% for predicting no change", "least_change_taken_as_resolved": "7%"}, "dielectric constant κ": {"bar": "missed, with an error in a change of 37% (45% among films), against a bar of 15% and 90% for predicting no change", "least_change_taken_as_resolved": "57%"}, "Tauc gap": {"bar": "missed, with an error in a change of 23%, against a bar of 9% and 39% for predicting no change", "least_change_taken_as_resolved": "26%"}, "mean bond length": {"bar": "missed, with an error in a change of 2.7% among films, against a bar of 2% and 22% for predicting no change", "least_change_taken_as_resolved": "4%"}, "mean coordination number": {"bar": "missed, with an error in a change of 13% (15% among films), against a bar of 10% and 69% for predicting no change", "least_change_taken_as_resolved": "17%"}}}, "density_g_per_cm3": {"mean": 6.882, "standard_error": 0.05, "cells": 6}, "youngs_modulus_gpa": {"mean": 74.298, "standard_error": 2.704, "cells": 6}, "refractive_index": {"mean": 2.063, "standard_error": 0.007, "cells": 4}, "static_dielectric_constant": {"mean": 18.37, "standard_error": 1.862, "cells": 4}, "tauc_gap_ev": {"mean": 4.229, "standard_error": 0.093, "cells": 4}, "mean_coordination": {"mean": 5.503, "standard_error": 0.034, "cells": 6}, "mean_bond_length_angstrom": {"mean": 1.935, "standard_error": 0.003, "cells": 6}, "formation_energy_ev_per_atom": {"mean": -2.873, "standard_error": 0.006, "cells": 6}, "neighbours": {"O": {"Ta": {"number": 1.814, "median_distance_angstrom": 1.948}, "W": {"number": 0.32, "median_distance_angstrom": 1.859}}, "Ta": {"O": {"number": 5.556, "median_distance_angstrom": 1.948}}, "W": {"O": {"number": 5.222, "median_distance_angstrom": 1.859}}}, "spectrum": {"note": "Near and below the gap it includes the defect states that so fast a quench leaves.", "photon_energy_ev": [3.2, 3.7, 4.2, 4.7, 5.2, 5.7, 6.2, 6.7, 7.2], "epsilon_2": [0.0, 0.0, 0.063, 0.469, 1.827, 3.788, 5.157, 5.405, 5.079]}, "notes_on_the_results": {"remarks": ["HSE06's highest filled and lowest empty levels at Γ, which may be a defect's, lie 4.26, 4.19, 4.05, 3.93 eV apart in the cells. It puts the six levels on each side of the gap 1.03 eV further apart, on average, than r²SCAN does.", "Tauc's line is fitted to the cells' mean r²SCAN spectrum of independent electrons, raised by that much, where α is 30,000 to 200,000 cm⁻¹. α first reaches 10,000 cm⁻¹ at 4.35 eV and 100,000 cm⁻¹ at 5.00 eV.", "The cells' own indices are 2.053, 2.080, 2.067, 2.051, and those cells' mean density is 6.923 g/cm³."]}, "run_times": ["melt and quench on the learned potential PET-MAD-S 1.6, 2 runs (100 atoms): 4,443 to 10,990 s each on 4 vCPUs (AMD EPYC, Intel Xeon).", "r²SCAN+rVV10 relaxation in VASP, 6 runs (100 to 104 atoms): 941 to 2,565 s each on 16 vCPUs (AMD EPYC, Intel Xeon).", "r²SCAN response to a field in VASP, 4 runs (100 to 104 atoms): 1,861 to 4,256 s each on 16 vCPUs (AMD EPYC, Intel Xeon).", "r²SCAN response to a field in VASP (again, by damped steps, as the Born charges had missed their sum rule) (100 atoms): 2,535 s on 16 vCPUs (AMD EPYC).", "r²SCAN+rVV10 force constants in VASP, 4 runs (100 to 104 atoms): 682 to 978 s each on 16 vCPUs (AMD EPYC).", "r²SCAN+rVV10 elastic constants in VASP, 6 runs (100 to 104 atoms): 935 to 2,209 s each on 16 vCPUs (AMD EPYC, Intel Xeon).", "HSE06 levels in VASP, 4 runs (100 to 104 atoms): 262 to 419 s each on 16 vCPUs (AMD EPYC, Intel Xeon).", "r²SCAN optical spectrum in VASP, 4 runs (100 to 104 atoms): 561 to 1,188 s each on 16 vCPUs (AMD EPYC, Intel Xeon).", "melt and quench on the learned potential PET-MAD-S 1.6 (with VASP's single points, to correct its pressure), 4 runs (100 to 104 atoms): 3,994 to 8,445 s each on 4 vCPUs (AMD EPYC, Intel Xeon)."]}